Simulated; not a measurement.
{"formula": "La2MgPtO6", "space_group": "R-3", "property": "relaxed structure and formation energy", "method": {"name": "r²SCAN", "program": "dft", "known_error": "On oxides and halides in our tests, it missed measured formation enthalpies by 0.07 eV per atom and volumes by 1% on average. Its competing phases and elements may have used any of our builds. Put on one zero, their energies agreed within 0.13 meV per atom in nine of ten, but about one magnetic run in fifty ended in another state."}, "notes": ["A learned potential took the relaxation's first steps, and DFT finished it. No distortion of lower symmetry was looked for, except any that an order of spins or orbitals brings, so the crystal may be unstable against one.", "The values with spin–orbit coupling rest on a further run, with no atom moved. All the others leave it out.", "The hull is built from a list of measured and predicted phases of these elements, in the same method. Most of those were relaxed by a learned potential and then loosely by DFT, which in a few left the potential's cell as it was.", "In our tests the cohesive energies of 22 transition metals missed by 0.4 eV per atom on average, and a compound carries its elements' errors in proportion.", "Through its 9 O, La shares faces with 1 Mg and 1 Pt, edges with 6 La, 3 Mg and 3 Pt, and corners with 6 La. Through its 6 O, Mg shares faces with 2 La, edges with 6 La, and corners with 6 Pt. Through its 6 O, Pt shares faces with 2 La, edges with 6 La, and corners with 6 Mg.", "The formation energy is relative to double hcp La, hcp Mg, fcc Pt and O₂ molecules.", "In our tests on compounds of Rh, Ir, Pd, Pt or Au with oxygen or a halogen, the gap in r²SCAN was typically 30 to 50% narrower than HSE06's, which may itself be too wide."], "caution": "Some of these results are doubtful; see the notes after them.", "values": {"formation_energy_eV_per_atom": -2.744, "energy_above_hull_meV_per_atom": 8, "cohesive_energy_eV_per_atom": 5.97, "band_gap_eV": 2.69, "gap_is_direct": true, "least_direct_gap_eV": 2.69, "density_g_per_cm3": 7.95, "volume_Å3_per_atom": 12.38, "magnetic_order": "none", "formation_energy_with_spin_orbit_eV_per_atom": -2.754, "band_gap_with_spin_orbit_eV": 2.66, "least_direct_gap_with_spin_orbit_eV": 2.66, "dimensions_of_bonding": 3, "is_polar": false, "nearest_neighbours_Å": {"Pt–O": 2.01, "Mg–O": 2.04, "La–O": 2.4}, "neighbours": {"La": "9 O (3 at 2.40, 3 at 2.78 and 3 at 2.81 Å) [3 more O at 3.27 Å]", "Mg": "6 O at 2.04 Å [MgO₆ octahedron]", "Pt": "6 O at 2.01 Å [PtO₆ octahedron]", "O": "1 Pt at 2.01 Å, 1 Mg at 2.04 Å and 3 La (1 at 2.40, 1 at 2.78 and 1 at 2.81 Å)"}, "shortest_distances_of_other_pairs_Å": {"La–Pt": 3.33, "La–Mg": 3.35, "La–La": 3.94, "Mg–Pt": 3.96}, "lowest_mixture_of_other_formulas": [{"formula": "La5Pt2O12", "space_group": "C2/m", "share_of_atoms": 0.633, "formation_energy_eV_per_atom": -2.721, "structure_is_from": "Alexandria"}, {"formula": "MgO", "space_group": "Fm-3m", "share_of_atoms": 0.2, "formation_energy_eV_per_atom": -2.973, "structure_is_from": "the Materials Project"}, {"formula": "La2Pt2O5", "space_group": "P4_2/m", "share_of_atoms": 0.086, "formation_energy_eV_per_atom": -2.38, "structure_is_by_analogy": true}, {"formula": "La3Pt3O11", "space_group": "Pn-3", "share_of_atoms": 0.081, "formation_energy_eV_per_atom": -2.091, "structure_is_from": "the Materials Project"}], "energy_above_that_mixture_meV_per_atom": -53}, "structure": {"cell": {"a": 5.666, "c": 13.361}, "sites": [["La", "6c", 0, 0, 0.2508], ["Mg", "3a", 0, 0, 0], ["Pt", "3b", 0, 0, 0.5], ["O", "18f", 0.0028, 0.4247, 0.2496]], "relaxed_in": "r²SCAN", "before_relaxation": {"source": "a calculated one from the Alexandria database", "space_group": "R-3", "cell": {"a": 5.728, "c": 13.44}, "sites": [["La", "6c", 0, 0, 0.2516], ["Mg", "3a", 0, 0, 0], ["Pt", "3b", 0, 0, 0.5], ["O", "18f", 0.0033, 0.4185, 0.2501]]}}, "notes_on_the_results": {"notes": ["The crystal lies 8 meV per atom above another structure of this formula, one built by analogy with a form of Pr₂MgPtO₆, in space group P2_1/c. That structure has a formation energy of −2.753 eV per atom and 12.5 Å³ per atom, and is listed with 20 atoms in its primitive cell. On its own mesh of k-points, that structure's gap is 2.6 eV in r²SCAN.", "No moments survive from a start with parallel spins.", "The band gap is direct, at the zone-boundary point k = (0, 0.5, 1). Here k is in the reciprocal axes of the conventional cell."]}, "run_times": {"relaxation_and_ground_state": ["The learned potential PET-MAD, first guess at the structure, which DFT may not use (10 atoms): 16 s on 4 vCPUs (AMD EPYC).", "r²SCAN single point, 3 runs (10 atoms): from 6 s (4×4×4 k-mesh) to 11 s (7×7×7 k-mesh) on 4 vCPUs (AMD EPYC), summing to 26 s.", "r²SCAN relaxation (10 atoms, 4×4×4 k-mesh, 5 steps): 10 s on 4 vCPUs (AMD EPYC).", "r²SCAN single point with band energies, 2 runs (10 atoms, 4×4×4 k-mesh): 7 s (bands at 9 k-points) and 10 s (bands at 89 k-points) on 4 vCPUs (AMD EPYC).", "r²SCAN+SOC single point with band energies (10 atoms, 4×4×4 k-mesh, bands at 8 k-points): 12 s on 4 vCPUs (AMD EPYC).", "Together these used 5.4 vCPU-minutes."]}}